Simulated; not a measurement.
{"formula": "Bi4Ge0.2Sn0.8Te7", "space_group": "P-3m1", "property": "random alloy", "of": {"alloy": "Bi4Ge1-xSnxTe7", "x": 0.8}, "method": {"name": "r²SCAN+rVV10 on a special quasirandom cell of 120 atoms, at 0 K and without the entropy of mixing; the gap is HSE06's without spin–orbit coupling, from that cell's highest filled level to its lowest empty one", "program": "The DFT code, and icet 4.0 for the arrangement", "known_error": "In our tests on 27 semiconductors to which it gave under 1 eV, HSE06 missed the measured gap by 0.2 eV on average."}, "notes": ["The gap is that of one small arrangement, whose outermost levels may lie on a few atoms, so it can differ in a larger cell.", "In our tests two codes' mixing energies differed by up to 1.3 meV per atom, which here would be 0.10 eV in the interaction parameter.", "Neither end member was found to have moments, and the cell was calculated without spin.", "Spin–orbit coupling is left out, which may narrow the gap.", "The cell holds only 2 Ge atoms, so it is a rough stand-in for a random alloy.", "The distances are means over each shared site's 6 nearest atoms."], "values": {"band_gap_eV": 0.83, "mixing_energy_meV_per_atom": 1.4, "interaction_parameter_eV_per_shared_site": 0.105, "formation_energy_eV_per_atom": -0.263, "density_g_per_cm3": 7.43, "volume_Å3_per_atom": 34.26, "volume_above_vegards_law_percent": 0.0, "mean_nearest_neighbour_distances_Å": {"Ge–Te": 3.03, "Sn–Te": 3.14}}, "structure": {"cell": {"a": 4.399, "c": 24.527}, "sites": [["Bi", "2d", "1/3", "2/3", 0.1577], ["Bi", "2d", "1/3", "2/3", 0.417], [{"Ge": 0.2, "Sn": 0.8}, "1a", 0, 0, 0], ["Te", "1b", 0, 0, 0.5], ["Te", "2c", 0, 0, 0.2272], ["Te", "2d", "1/3", "2/3", 0.6528], ["Te", "2d", "1/3", "2/3", 0.9263]], "relaxed_in": "r²SCAN+rVV10", "starting_structure": "one between the relaxed Bi4GeTe7 and Bi4SnTe7, both begun in the structure of Bi4GeTe7, which is a calculated one from the Materials Project"}, "ground_state": {"method": "r²SCAN+rVV10", "program": "dft", "energy_above_hull_meV_per_atom": 5}, "notes_on_the_results": {"notes": ["Among measured and predicted phases the hull is of Bi6SnTe10 (R-3m), Bi2SnTe4 (R-3m), BiGeTe3 (P-31m) and Ge, and lies 4 meV per atom below the end members in this structure, from which the mixing energy is taken.", "The structure is the supercell's average, in Bi4GeTe7's symmetry, and the atoms lie up to 0.12 Å from its sites. A learned potential took the relaxation's first steps, and DFT finished it.", "The formation energy is relative to rhombohedral Bi, grey Sn, diamond Ge and trigonal Te."]}, "run_times": {"this_property": ["r²SCAN+rVV10 single point, 2 runs (12 atoms): 9 s (36 k-points) and 11 s (27 k-points, spin-polarised) on 4 vCPUs (AMD EPYC).", "r²SCAN+rVV10 relaxation (12 atoms, 27 k-points, 7 steps): 22 s on 4 vCPUs (AMD EPYC).", "r²SCAN+rVV10 relaxation, 2 runs (12 atoms): 12 s (144 k-points, 4 steps) and 15 s (98 k-points, 7 steps) on 16 vCPUs (AMD EPYC).", "r²SCAN+rVV10 single point with band energies (12 atoms, 98 k-points, bands at 39 k-points): 8 s on 16 vCPUs (AMD EPYC).", "r²SCAN+rVV10 single point with band energies (12 atoms, 98 k-points, bands at 3 k-points): 15 s on 4 vCPUs (AMD EPYC).", "r²SCAN+rVV10+SOC single point with band energies (12 atoms, 36 k-points, bands at 8 k-points): 11 s on 16 vCPUs (AMD EPYC).", "r²SCAN+rVV10+SOC single point with density of states (12 atoms, 98 k-points, 784-point k-mesh for the density of states): 4.5 min on 16 vCPUs (AMD EPYC).", "The learned potential PET-MAD, first guess at the structure, which DFT may not use (12 atoms): 10 s on 4 vCPUs (AMD EPYC).", "r²SCAN+rVV10 single point, 2 runs (12 atoms, 25 k-points, spin-polarised): 11 to 13 s each on 4 vCPUs (AMD EPYC).", "r²SCAN+rVV10 single point (120 atoms, 12 k-points): 4.7 min on 16 vCPUs (AMD EPYC).", "r²SCAN+rVV10 relaxation, 3 runs: from 12 s (12 atoms, 98 k-points, 6 steps) to 7.4 min (120 atoms, 6 k-points, 6 steps) on 16 vCPUs, summing to 7.9 min.", "r²SCAN+rVV10 relaxation, 2 runs (12 atoms, 25 k-points): 14 s (4 steps) and 15 s (5 steps) on 4 vCPUs (AMD EPYC).", "r²SCAN+rVV10 single point with band energies, 3 runs: from 13 s (12 atoms, 98 k-points, bands at 39 k-points) to 15 min (120 atoms, 6 k-points, bands at 37 k-points) on 16 vCPUs (AMD EPYC), summing to 21 min.", "r²SCAN+rVV10 single point with band energies (12 atoms, 98 k-points, bands at 3 k-points): 12 s on 4 vCPUs (AMD EPYC).", "The learned potential PET-MAD, relaxations of the shaken end members, with the choice of their supercell (120 atoms): 58 s on 4 vCPUs (AMD EPYC).", "icet and the learned potential PET-MAD, search for a special quasirandom structure, and its relaxation to start DFT from (120 atoms): 73 s on 4 vCPUs (AMD EPYC).", "HSE06 single point with band energies (120 atoms, 4 k-points, bands at 2 k-points): 18 min on 32 vCPUs (AMD EPYC).", "Together these used 20 vCPU-hours.", "Of these, the runs added for a random alloy's supercell (methods run: r²SCAN+rVV10, a learned potential, HSE06) used 19 vCPU-hours.", "A calculation may also rest on runs that weren't added for it.", "Its runs, timed or not, include those on its pure end members."]}}